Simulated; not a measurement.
{"formula": "Hf2CrGe2", "space_group": "P4/mbm", "property": "relaxed structure and formation energy", "method": {"name": "r²SCAN", "program": "dft", "known_error": "On magnetic metals in our tests, it missed measured formation enthalpies by 0.08 eV per atom and volumes by 2% on average. Its competing phases and elements may have used any of our builds. Put on one zero, their energies agreed within 0.13 meV per atom in nine of ten, but about one magnetic run in fifty ended in another state."}, "notes": ["A learned potential took the relaxation's first steps, and DFT finished it. No distortion of lower symmetry was looked for, except any that an order of spins or orbitals brings, so the crystal may be unstable against one.", "The values with spin–orbit coupling rest on a further run, with no atom moved and the spins started along c. All the others leave it out.", "The hull is built from a list of measured and predicted phases of these elements, in the same method. Most of those were relaxed by a learned potential and then loosely by DFT, which in a few left the potential's cell as it was.", "In our tests the cohesive energies of 22 transition metals missed by 0.4 eV per atom on average, and a compound carries its elements' errors in proportion.", "The states at the Fermi level are averaged over about 0.1 eV.", "The formation energy is relative to hcp Hf, antiferromagnetic bcc Cr and diamond Ge.", "Our list of phases has no other structure of this formula, so none was compared.", "r²SCAN puts the magnetic metals Cr, Fe and Co too low in energy beside many of their compounds, so one that has been made can seem unstable, most of all where that element is among its competing phases. In our tests, the formation energies of CoSb, Co₂P, Zr₂Co, HfCo₂, FeGe, FeSi and Cr₃Si lay about 0.1 to 0.2 eV per atom above measured ones, but those of Pt's alloys with Cr or Fe (CrPt₃, FePt, FePt₃ and Fe₃Pt) lay about as far below.", "r²SCAN can give a metal moments that are too large, or that the real one lacks, and can choose the wrong order."], "caution": "Some of these results are doubtful; see the notes after them.", "values": {"formation_energy_eV_per_atom": -0.513, "energy_above_hull_meV_per_atom": 77, "cohesive_energy_eV_per_atom": 5.31, "band_gap_eV": 0.0, "states_at_fermi_level_per_eV_per_atom": 0.6, "unenhanced_sommerfeld_coefficient_mJ_per_K2_per_mol_of_atoms": 1.41, "density_g_per_cm3": 10.6, "volume_Å3_per_atom": 17.37, "magnetic_order": "antiferromagnetic", "kind_of_order_is_decided_in_this_method": true, "net_moment_μB_per_formula_unit": 0.0, "formation_energy_with_spin_orbit_eV_per_atom": -0.515, "band_gap_with_spin_orbit_eV": 0.0, "states_at_fermi_level_with_spin_orbit_per_eV_per_atom": 0.62, "dimensions_of_bonding": 3, "is_polar": false, "nearest_neighbours_Å": {"Ge–Ge": 2.56, "Cr–Ge": 2.58, "Hf–Ge": 2.68}, "neighbours": {"Hf": "6 Ge (2 at 2.68 and 4 at 2.85 Å), 4 Cr at 3.15 Å and 5 Hf (1 at 3.21 and 4 at 3.48 Å)", "Cr": "4 Ge at 2.58 Å and 8 Hf at 3.15 Å [cuboctahedron]", "Ge": "1 Ge at 2.56 Å, 2 Cr at 2.58 Å and 6 Hf (2 at 2.68 and 4 at 2.85 Å)"}, "shortest_distances_of_other_pairs_Å": {"Cr–Cr": 3.94}, "lowest_mixture_of_other_formulas": [{"formula": "HfCrGe", "space_group": "I4/mmm", "share_of_atoms": 0.6, "formation_energy_eV_per_atom": -0.522, "structure_is_from": "our own calculations"}, {"formula": "Hf5Ge4", "space_group": "Pnma", "share_of_atoms": 0.3, "formation_energy_eV_per_atom": -0.763, "structure_is_from": "the Materials Project"}, {"formula": "HfGe2", "space_group": "Cmcm", "share_of_atoms": 0.1, "formation_energy_eV_per_atom": -0.479, "structure_is_from": "the Materials Project"}], "energy_above_that_mixture_meV_per_atom": 77}, "structure": {"cell": {"a": 6.637, "c": 3.943}, "sites": [["Hf", "4g", 0.171, 0.671, 0], ["Cr", "2b", 0, 0, 0.5], ["Ge", "4h", 0.3638, 0.8638, 0.5]], "relaxed_in": "r²SCAN", "before_relaxation": {"source": "a calculated one from the Alexandria database", "space_group": "P4/mbm", "cell": {"a": 6.611, "c": 3.882}, "sites": [["Hf", "4g", 0.172, 0.672, 0], ["Cr", "2b", 0, 0, 0.5], ["Ge", "4h", 0.3639, 0.8639, 0.5]]}}, "notes_on_the_results": {"notes": ["In its magnetic order, a distortion strains the crystal by up to 0.5%, which is averaged out in the structure that is given."]}, "run_times": {"relaxation_and_ground_state": ["The learned potential PET-OMat, first guess at the structure, which DFT may not use (10 atoms): 6 s on 4 vCPUs (AMD EPYC).", "r²SCAN single point, 8 runs (10 atoms): from 10 s (250 k-points, light settings) to 38 s (504 k-points, spin-polarised) on 4 vCPUs, summing to 3.0 min.", "r²SCAN single point, 8 runs (20 atoms, spin-polarised): from 13 s (150 k-points, light settings) to 56 s (252 k-points) on 16 vCPUs, summing to 4.4 min.", "r²SCAN relaxation, 3 runs (spin-polarised): from 15 s (10 atoms, 216 k-points, 5 steps) to 2.1 min (20 atoms, 108 k-points, 7 steps) on 16 vCPUs (Intel Xeon), summing to 3.2 min.", "r²SCAN single point with band energies (20 atoms, 252 k-points, bands at 147 k-points, spin-polarised): 82 s on 16 vCPUs (AMD EPYC).", "r²SCAN single point with density of states (20 atoms, 72 k-points, 576-point k-mesh for the density of states, spin-polarised): 68 s on 16 vCPUs (Intel Xeon).", "r²SCAN+SOC single point with density of states (20 atoms, 72 k-points, 576-point k-mesh for the density of states): 5.2 min on 16 vCPUs (Intel Xeon).", "Together these used 4.3 vCPU-hours."]}}